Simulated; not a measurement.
{"formula": "BaCa2ZnS4", "space_group": "Cmcm", "property": "electronic permittivity and Born charges", "method": {"name": "HSE06 perturbation theory, with the ions held, on the structure from r²SCAN", "program": "dft", "known_error": "In our tests of HSE06 on 19 crystals without moments, the electronic permittivity was typically 2% from the measured one, and at worst 35% too low."}, "notes": ["The indices and the reflectance, at normal incidence, hold well below the gap and above the vibrations, and the polarisability is by Clausius and Mossotti's relation. A single permittivity is a mean over directions, and the single index and the reflectance follow from the mean electronic permittivity. The principal indices are listed lowest first, and the birefringence is their spread.", "Tensors have x along a and y in the plane of a and b, and a Born tensor is that of the atom at its site's listed position, with a row for each direction of the field. An element's sites are numbered in the structure's order.", "The remaining notes are on the crystal's structure and ground state.", "The gap in r²SCAN is typically 20 to 30% too narrow, by our tests."], "caution": "Some of these results are doubtful; see the notes after them.", "structure": {"cell": {"a": 4.047, "b": 13.739, "c": 13.954}, "sites": [["Ba", "4c", 0, 0.1118, 0.25], ["Ca", "8f", 0, 0.3702, 0.0508], ["Zn", "4c", 0, 0.8383, 0.25], ["S", "4a", 0, 0, 0], ["S", "4c", 0, 0.4323, 0.25], ["S", "8f", 0, 0.2634, 0.6191]], "relaxed_in": "r²SCAN", "starting_structure": "a calculated one from the Alexandria database"}, "values": {"electronic_permittivity": 4.65, "refractive_index": 2.16, "principal_refractive_indices": [2.141, 2.151, 2.178], "birefringence": 0.037, "reflectance_below_the_gap": 0.134, "electronic_polarisability_Å3_per_formula_unit": 25.4, "electronic_permittivity_tensor": [[4.74, 0, 0], [0, 4.62, 0], [0, 0, 4.58]], "born_charges_e": [{"site": "Ba", "mean": 2.7, "tensor": [[2.65, 0, 0], [0, 3.04, 0], [0, 0, 2.4]]}, {"site": "Ca", "mean": 2.33, "tensor": [[2.36, 0, 0], [0, 2.23, -0.04], [0, -0.08, 2.38]]}, {"site": "Zn", "mean": 1.89, "tensor": [[2.17, 0, 0], [0, 1.66, 0], [0, 0, 1.83]]}, {"site": "S1", "mean": -2.39, "tensor": [[-2.6, 0, 0], [0, -2.49, 0.31], [0, 0.25, -2.07]]}, {"site": "S2", "mean": -2.32, "tensor": [[-2.88, 0, 0], [0, -2.22, 0], [0, 0, -1.86]]}, {"site": "S3", "mean": -2.26, "tensor": [[-2.03, 0, 0], [0, -2.23, 0.14], [0, 0.17, -2.54]]}]}, "ground_state": {"method": "r²SCAN", "program": "dft", "energy_above_hull_meV_per_atom": 27, "magnetic_order": "none"}, "notes_on_the_results": {"notes": ["The structure's stability wasn't tested in HSE06. In r²SCAN a vibration at Γ is imaginary, at 35i cm⁻¹."]}, "run_times": {"this_property": ["HSE06 single point (16 atoms, 12 k-points): 11 s on 16 vCPUs (AMD EPYC).", "HSE06 DFPT permittivity and Born charges with their ground state (16 atoms, 12 k-points, further k-points of its own for the field's response): 2.1 min on 16 vCPUs (AMD EPYC).", "Together these used 37 vCPU-minutes."]}}